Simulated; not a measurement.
{"formula": "LaRhO3", "space_group": "Pnma", "property": "elastic stiffness", "method": {"name": "r²SCAN, from the stresses under strains of about 1% with the atoms relaxed, at 0 K", "program": "dft", "known_error": "In our tests of r²SCAN on semiconductors and insulators without moments, the bulk modulus was typically 6% from the measured one (167 crystals), and the shear modulus 4%, mostly too high (57)."}, "notes": ["The constants are the independent ones, in Voigt's notation, with x along a and y in the plane of a and b.", "The first three moduli are a polycrystal's, as Hill's means of Reuss's and Voigt's bounds, and they give the sound speeds and the Debye temperature. The hydrostatic bulk modulus is a single crystal's, in the limit of zero pressure. The minimum conductivity is Cahill's estimate of what vibrations alone would carry in the same solid fully disordered, at high temperature, and isn't the crystal's.", "An elastically stable crystal can still have unstable vibrations."], "caution": "The crystal's structure or ground state is in some doubt; see the notes after the results.", "values": {"bulk_modulus_GPa": 191, "shear_modulus_GPa": 63.5, "young_modulus_GPa": 171, "poisson_ratio": 0.35, "elastically_stable": true, "elastic_constants_GPa": {"C11": 236, "C12": 126, "C13": 186, "C22": 346, "C23": 135, "C33": 251, "C44": 47.4, "C55": 111, "C66": 68.5}, "density_g_per_cm3": 7.68, "hydrostatic_bulk_modulus_GPa": 190, "bulk_modulus_bounds_GPa": [190, 192], "shear_modulus_bounds_GPa": [55.8, 71.1], "universal_anisotropy_index": 1.4, "bulk_over_shear_modulus": 3.01, "young_moduli_along_x_y_z_GPa": [95.4, 266, 99.7], "linear_compressibilities_along_x_y_z_per_TPa": [2.25, 1.48, 1.52], "longitudinal_sound_speed_km_per_s": 5.99, "transverse_sound_speed_km_per_s": 2.87, "mean_sound_speed_km_per_s": 3.23, "debye_temperature_K": 414, "minimum_lattice_thermal_conductivity_W_per_m_K": 1.2}, "measured": ["Measured: density 7.866 g/cm³ (perovskite, from unit-cell volume)."], "structure": {"cell": {"a": 5.751, "b": 7.904, "c": 5.516}, "sites": [["La", "4c", 0.0616, 0.25, 0.4843], ["Rh", "4a", 0, 0, 0], ["O", "4c", 0.4759, 0.25, 0.5966], ["O", "8d", 0.2004, 0.5493, 0.6951]], "relaxed_in": "r²SCAN", "starting_structure": "a measured one from the Crystallography Open Database"}, "ground_state": {"method": "r²SCAN", "program": "dft", "energy_above_hull_meV_per_atom": 0, "magnetic_order": "none"}, "notes_on_the_results": {"notes": ["The remaining notes are on the crystal's structure and ground state.", "Learned potentials relaxed some other structures of this formula and put them higher, and DFT didn't calculate them, so one may still be lower.", "In our tests on compounds of Rh, Ir, Pd, Pt or Au with oxygen or a halogen, so narrow a gap in r²SCAN was typically 45 to 65% narrower than HSE06's, which may itself be too wide."]}, "run_times": {"this_property": ["r²SCAN relaxation in a fixed cell for the elastic constants, 7 runs (20 atoms, 216 k-points): from 14 s (2 steps) to 43 s (4 steps) on 16 vCPUs, summing to 3.5 min."]}}